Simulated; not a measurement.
{"formula": "CrRhSnO6", "space_group": "P4_2nm", "property": "surface energy and work function", "of": {"face": "(0 0 1)", "terminations": ["SnO2, with RhO2 at 1.62 Å beneath it as cut", "CrO2, with RhO2 at 1.46 Å beneath it as cut"]}, "method": {"name": "r²SCAN on a slab", "program": "dft", "known_error": "In our r²SCAN tests on four faces of Fe and Ni, work functions were 0.25 to 1.0 eV too low, and Fe's mean surface energy matched measurement; other magnets' are untested."}, "notes": ["The slab was started in the crystal's magnetic order, and no other was tried at the face.", "The surface stress is rough: in our test on one face of a metal, it went from 0.8 to 1.9 N/m with the mesh and the thickness.", "The moments are sizes, for each element's outermost atoms, however deep those lie. Each is within a sphere whose radius is about 0.4 of its atom's shortest bond, so a change in that bond at the face changes the value by that alone.", "The cut breaks 9.6 Cr–O (1.92 Å) and 9.6 Sn–O (2.06 Å) bonds per nm², for the two new faces together.", "The slab's two sides differ, so its energy and stress are their means, and any pair of numbers is in the order of the terminations.", "The slab's atoms weren't shaken in DFT, so any distortion that orders the orbitals at the face may have been missed. In our tests with a U on six faces whose ions have a choice of orbitals, shaking lowered two surface energies, by 12 and 23%.", "The slab is bare and stoichiometric. A learned potential (PET-OMat) chose its cut and starting positions, from which r²SCAN relaxed it, with its middle held. A reconstruction may have been missed, and no other thickness was tried.", "The values leave out spin–orbit coupling.", "The remaining notes are on the crystal's structure and ground state.", "Without a U, r²SCAN can turn an insulating oxide or halide with moments into a metal.", "The magnetic orders were compared without spin–orbit coupling, which is strong on Rh, and can change which is lowest.", "r²SCAN can give a metal moments that are too large, or that the real one lacks, and can choose the wrong order."], "caution": "Some of these results are doubtful; see the notes after them.", "values": {"mean_surface_energy_J_per_m2": 1.95, "work_function_eV": [5.55, 7.11], "mean_tensile_surface_stress_averaged_over_directions_N_per_m": 1.9, "outer_atoms_move_out_from_slab_middle_A": [{"O": 0.08, "Sn": -0.13}, {"O": 0.31, "Cr": -0.27}], "moment_within_spheres_of_topmost_atoms_μB": [{"Rh": 0.53, "Cr": 1.85}, {"Rh": 0.04, "Cr": 0.84}], "their_moment_within_spheres_in_the_crystal_μB": [{"Rh": 0.52, "Cr": 1.86}, {"Rh": 0.52, "Cr": 1.86}]}, "structure": {"cell": {"a": 4.555, "c": 9.258}, "sites": [["Cr", "2a", 0, 0, 0], ["Rh", "2a", 0, 0, 0.3353], ["Sn", "2a", 0, 0, 0.668], ["O", "4c", 0.1849, 0.1849, 0.1631], ["O", "4c", 0.2035, 0.2035, 0.497], ["O", "4c", 0.1968, 0.1968, 0.8422]], "relaxed_in": "r²SCAN", "starting_structure": "a calculated one from the Alexandria database", "slab": {"atoms": 36, "thickness_A": 18.5, "surface_cell": {"a": 4.55, "b": 4.55, "gamma": 90.0}}}, "ground_state": {"method": "r²SCAN", "program": "dft", "energy_above_hull_meV_per_atom": 71, "magnetic_order": "ferrimagnetic"}, "notes_on_the_results": {"notes": ["In r²SCAN+U (U = 1 eV on Cr) the crystal is a metal. Here it's relaxed and cut without the U, which our slabs keep only for closed shells, or for magnets with a clear gap. The slab's d or f electrons may still have settled in other orbitals than the crystal's, which isn't checked directly.", "Another cut of this face gives 2.0 J/m², as the mean of its two sides.", "Another cut of this face gives 2.07 J/m², as the mean of its two sides."]}, "run_times": {"this_property": ["The learned potential PET-OMat, first guess at the structure, which DFT may not use (18 atoms): 10 s on 4 vCPUs (AMD EPYC).", "The learned potential PET-OMat, screening and relaxations of candidate slabs, 4 runs: from 76 s (at most 96 atoms, 1 face) to 4.4 min (at most 155 atoms, 3 faces) on 16 vCPUs (AMD EPYC), summing to 11 min.", "r²SCAN relaxation in a fixed cell, 5 runs (spin-polarised, cell with vacuum): from 2.6 min (36 atoms, 64 k-points, 10 steps) to 10 min (72 atoms, 32 k-points, 10 steps) on 16 vCPUs (Intel Xeon), summing to 28 min.", "r²SCAN single point, 9 runs (spin-polarised): from 42 s (18 atoms, 1,008 k-points) to 8.6 min (72 atoms, 72 k-points, cell with vacuum) on 16 vCPUs (Intel Xeon), summing to 34 min.", "Together these used 19 vCPU-hours.", "These runs were for 5 cuts of its faces together."]}}